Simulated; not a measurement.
{"material": "amorphous La₀.₉B₀.₁O₁.₅ on 4H-SiC", "family": "amorphous insulators on GaN and silicon carbide", "design": {"channel": "4H-SiC", "host": "La", "guest": "B", "share": 0.1, "nitrogen": 0}, "what": "band alignment of amorphous La₀.₉B₀.₁O₁.₅ on 4H-SiC(0001)", "method": "The line-up is the mean of 10 stacks in r²SCAN, and the insulator's edges are the median of 6 vibrating cells in dielectric-dependent PBE0. All were quenched with the learned potential PET-MAD. The channel's edges are HSE06's, with spin–orbit coupling. The code is our DFT code, but for the channel's lattice and spin–orbit shift and the permittivity, which are VASP's. The interfaces are abrupt, with no interlayer. A stack has a gap if r²SCAN gives it over 0.3 eV at its one k-point. The others are averaged in, and the barriers are unsound if they are the majority. The optical permittivity is from r²SCAN in VASP.", "check_against_measurements": {"summary": "Barriers for holes were compared with 18 photoemission values from three groups, mostly of simple oxides on GaN. A change of insulator within one group's values was 0.63 eV off, against 1.03 eV for predicting no change, but among the metal oxides alone it was hardly better than predicting no change. Barriers for electrons failed the same check (1.6 eV off, no better than no change), and oxynitrides, the interface's own dipole and the other properties are unchecked.", "properties": {"barrier for holes": {"bar": "missed, with an error in a change of 0.63 eV, where 0.5 was allowed and predicting no change gives 1.03", "least_change_taken_as_resolved": "0.65 eV"}}, "failed": {"barrier for electrons": "an error in a change of 1.63 eV, against a bar of 0.50 and 1.60 for predicting no change"}}, "known_limit": "Against 12 measured cases on GaN and SiC, ten of this method's conduction edges were within about 0.8 eV, as often high as low. MgO's was about 3 eV too low, and that of an oxide of Al and Ti 1.5 eV too high. So a change in the barrier for electrons between insulators was no better than predicting none.", "caveats": ["By our own rule, a cell is partly crystallised if its cations' strongest Bragg peak is over half a perfect crystal's. Glassy ones have 0.15 to 0.4 of it, and some lie between.", "The hybrid's gaps of these glasses can miss those of real films by about 2 eV either way. Silica's is 9.9 eV against a measured 8.9 (Afanas'ev and Stesmans, 2000), and MgO's barriers on GaN are 2.3 eV for holes and 0.1 for electrons, against a measured 1.2 and 2.8 (Supardan and colleagues, 2019)."], "percent_of_stacks_with_a_gap": 100.0, "channel_gap_ev": 3.137, "values": {"electron_barrier_ev": 0.01, "hole_barrier_ev": 1.993, "insulator_gap_ev": 5.14, "density_g_cm3": 5.81, "optical_permittivity": 3.988}, "standard_errors_of_sampling": {"electron_barrier_ev": 0.136, "hole_barrier_ev": 0.115, "insulator_gap_ev": 0.072, "density_g_cm3": 0.051, "optical_permittivity": 0.021}, "partly_crystallised_but_counted_with_the_rest": {"stacks": "1 of 10", "cells_of_the_glass": "0 of 6"}, "definitions": "The barrier for holes is the channel's valence edge less the insulator's, and that for electrons is the insulator's conduction edge less the channel's. By our own rule, the glass's valence edge passes over one filled level for every 20 anions, which in oxides usually puts it 0.2 to 0.7 eV under the highest, and with nitrogen can put it further. Its conduction edge passes over up to as many empty levels that are spread over fewer than ten atoms.", "run_times": ["r²SCAN and HSE06 on the channel's crystal in our DFT code (8 atoms): 8 s on 16 vCPUs (Intel Xeon).", "melt, quench and vibrations of the glass with PET-MAD, 6 runs (95 atoms): 831 to 1,087 s each on 4 vCPUs (Intel Xeon).", "r²SCAN relaxation of the glass in our DFT code, 6 runs (95 atoms): 222 to 723 s each on 16 vCPUs (AMD EPYC, Intel Xeon).", "levels of the glass in our DFT code, once with HSE06 and twice with dielectric-dependent PBE0, 6 runs (95 atoms): 248 to 465 s each on 16 vCPUs (AMD EPYC, Intel Xeon).", "melt and quench of the insulator on the channel with PET-MAD, 10 runs (265 atoms): 661 to 1,775 s each on 16 vCPUs (AMD EPYC, Intel Xeon).", "r²SCAN relaxation of the stack in our DFT code, 10 runs (361 atoms): 255 to 713 s each on 16 vCPUs (AMD EPYC, Intel Xeon)."]}